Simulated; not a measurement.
{"formula": "Ca3Al2Ge3O12", "space_group": "Ia-3d", "property": "phonon spectrum", "method": {"name": "harmonic phonons by finite displacements in r²SCAN", "program": "The DFT code for the forces and phonopy 4.13 for the interpolation, with our own scripts for the force constants and sums", "known_error": "In our tests of r²SCAN on insulators without moments, the highest optical frequency at Γ, without any longitudinal shift, was typically 1.3% from the measured one (91 crystals) and the entropy at 298 K 1.2% (62), with nine in ten within about 6 and 4%, but one soft polar mode was 30% too low."}, "notes": ["The force constants are from frozen waves at 2 distinct wavevectors, on a superlattice that is at least 12 Å across.", "The LO–TO splitting is from Born charges and ε∞ found by perturbation theory with r²SCAN.", "The sums over the modes are given whether or not the crystal survives to each temperature, and leave out anharmonicity and thermal expansion.", "An instability between the calculated wavevectors could be missed, as could a weak one to a uniform strain.", "The Debye temperature is that of a Debye spectrum with the same mean frequency, and can lie far from the usual one, which rests on the sound waves.", "The dispersion's lines are in the reciprocal axes of the conventional cell, and run from Γ up to the wave that doubles the primitive cell. A point with * is interpolated, which is least sure for the lowest branches, and can make a real mode imaginary. At ζ = 0 the longitudinal modes have their shift for that direction. Only the lowest and the highest modes are listed, and … stands for the rest.", "The remaining notes are on the crystal's structure and ground state.", "The gap in r²SCAN is typically 20 to 30% too narrow, by our tests."], "structure": {"cell": {"a": 12.116}, "sites": [["Ca", "24c", 0.125, 0, 0.25], ["Al", "16a", 0, 0, 0], ["Ge", "24d", 0.375, 0, 0.25], ["O", "96h", 0.0331, 0.0477, 0.6476]], "relaxed_in": "r²SCAN", "starting_structure": "a calculated one from the Materials Project"}, "values": {"has_imaginary_modes": false, "highest_frequency_cm-1": 845, "optical_frequencies_at_gamma_cm-1": [137, 137, 137, 144, 144, 144, 144, 144, 144, 147, 147, 156, 156, 156, 160, 160, 160, 170, 170, 170, 171, 171, 171, 173, 174, 177, 177, 177, 180, 180, 185, 185, 185, 185, 185, 185, 187, 187, 187, 194, 194, 194, 200, 200, 200, 211, 211, 211, 214, 214, 214, 232, 232, 232, 248, 250, 250, 250, 258, 258, 258, 269, 269, 278, 278, 278, 278, 288, 288, 288, 289, 289, 289, 295, 300, 300, 300, 308, 308, 308, 310, 310, 310, 312, 312, 314, 314, 324, 324, 324, 324, 324, 325, 325, 325, 330, 330, 330, 336, 336, 336, 336, 336, 343, 345, 345, 357, 357, 357, 360, 360, 360, 367, 367, 367, 369, 369, 372, 372, 372, 379, 379, 379, 390, 394, 394, 394, 407, 407, 411, 413, 413, 413, 419, 419, 419, 425, 425, 425, 433, 433, 433, 435, 435, 440, 440, 440, 441, 441, 441, 443, 443, 443, 456, 456, 473, 473, 473, 477, 480, 487, 487, 491, 491, 491, 498, 498, 509, 509, 509, 511, 511, 511, 513, 513, 513, 515, 530, 530, 530, 532, 532, 532, 547, 547, 551, 551, 551, 595, 675, 675, 675, 681, 681, 681, 693, 693, 693, 700, 700, 700, 700, 700, 700, 716, 716, 716, 720, 720, 731, 731, 749, 749, 749, 761, 761, 761, 763, 763, 769, 769, 769, 799, 799, 799, 803, 803, 803, 807, 807, 807, 815, 815, 832, 845, 845, 845], "frequencies_at_zone_boundary_cm-1": {"H": [110, 110, 110, 110, 110, 110, 120, 120, 120, 120, 127, 127, 164, 164, 164, 164, 170, 170, 170, 170, 170, 170, 179, 179, 179, 179, 180, 180, 181, 181, 181, 181, 181, 181, 186, 186, 186, 186, 186, 186, 201, 201, 201, 201, 201, 201, 207, 207, 207, 207, 217, 217, 217, 217, 217, 217, 223, 223, 239, 239, 250, 250, 250, 250, 250, 250, 269, 269, 287, 287, 287, 287, 287, 287, 292, 292, 292, 292, 292, 292, 303, 303, 303, 303, 303, 303, 314, 314, 314, 314, 337, 337, 337, 337, 337, 337, 340, 340, 340, 340, 340, 340, 341, 341, 341, 341, 344, 344, 348, 348, 348, 348, 348, 348, 367, 367, 367, 367, 367, 367, 379, 379, 389, 389, 389, 389, 389, 389, 390, 390, 390, 390, 408, 408, 408, 408, 408, 408, 425, 425, 425, 425, 425, 425, 437, 437, 437, 437, 449, 449, 449, 449, 449, 449, 449, 449, 471, 471, 471, 471, 471, 471, 492, 492, 492, 492, 492, 492, 495, 495, 495, 495, 495, 495, 511, 511, 511, 511, 535, 535, 538, 538, 538, 538, 538, 538, 555, 555, 555, 555, 555, 555, 675, 675, 675, 675, 695, 695, 695, 695, 700, 700, 700, 700, 700, 700, 709, 709, 709, 709, 709, 709, 750, 750, 750, 750, 750, 750, 761, 761, 790, 790, 790, 790, 790, 790, 797, 797, 797, 797, 797, 797, 820, 820, 832, 832, 832, 832, 832, 832]}, "dispersion_cm-1": {"(ζ, 0, 0)": {"ζ = 0": [0, 0, 0, 137, 137, 137, 144, 144, 144, 144, 144, 145, 147, 147, 156, 156, 156, 160, 160, 160, 170, 170, 170, 171, 171, 171, 173, 174, 177, 177, 180, 180, "…", 815, 815, 825, 832, 845, 845, 845], "ζ = 1/2*": [61, 61, 106, 120, 121, 127, 130, 130, 132, 132, 139, 152, 152, 152, 158, 158, 159, 165, 165, 165, 166, 166, 171, "…", 822, 829, 833, 841, 841, 842], "ζ = 1": [110, 110, 110, 110, 110, 110, 120, 120, 120, 120, 127, 127, 164, 164, 164, 164, 170, 170, 170, 170, 170, 170, 179, 179, 179, 179, 180, 180, 181, 181, 181, 181, 181, 181, 186, 186, 186, 186, 186, 186, 201, 201, 201, 201, 201, 201, 207, 207, 207, 207, 217, 217, 217, 217, 217, 217, 223, 223, 239, 239, 250, 250, 250, 250, 250, 250, "…", 761, 761, 790, 790, 790, 790, 790, 790, 797, 797, 797, 797, 797, 797, 820, 820, 832, 832, 832, 832, 832, 832]}, "(ζ, ζ, 0)": {"ζ = 0": [0, 0, 0, 137, 137, 137, 144, 144, 144, 144, 144, 145, 147, 147, 156, 156, 156, 160, 160, 160, 170, 170, 170, 171, 171, 171, 173, 174, 177, 177, 180, 180, "…", 815, 815, 825, 832, 845, 845, 845], "ζ = 1/4*": [44, 48, 75, 121, 127, 135, 136, 139, 140, 140, 142, 146, 148, 154, 155, "…", 825, 833, 842, 844, 845], "ζ = 1/2*": [84, 84, 92, 92, 131, 131, 136, 136, 140, 140, 145, 145, 151, 151, 158, 158, 161, 161, 163, 163, 167, 167, 169, 169, 170, 170, 177, 177, 178, 178, "…", 805, 805, 815, 815, 824, 824, 836, 836, 844, 844]}, "(ζ, ζ, ζ)": {"ζ = 0": [0, 0, 0, 137, 137, 137, 144, 144, 144, 144, 144, 145, 147, 147, 156, 156, 156, 160, 160, 160, 170, 170, 170, 171, 171, 171, 173, 174, 177, 177, 180, 180, "…", 815, 815, 825, 832, 845, 845, 845], "ζ = 1/2*": [103, 103, 103, 103, 112, 112, 112, 112, 157, 157, 157, 157, 158, 158, 158, 158, 165, 165, 165, 165, 167, 167, 167, 167, 175, 175, 175, 175, 180, 180, 180, 180, 184, 184, 184, 184, 188, 188, 188, 188, 195, 195, 195, 195, 201, 201, 201, 201, 206, 206, 206, 206, 211, 211, 211, 211, 220, 220, 220, 220, "…", 781, 781, 781, 781, 790, 790, 790, 790, 793, 793, 793, 793, 820, 820, 820, 820, 841, 841, 841, 841], "ζ = 1": [110, 110, 110, 110, 110, 110, 120, 120, 120, 120, 127, 127, 164, 164, 164, 164, 170, 170, 170, 170, 170, 170, 179, 179, 179, 179, 180, 180, 181, 181, 181, 181, 181, 181, 186, 186, 186, 186, 186, 186, 201, 201, 201, 201, 201, 201, 207, 207, 207, 207, 217, 217, 217, 217, 217, 217, 223, 223, 239, 239, 250, 250, 250, 250, 250, 250, "…", 761, 761, 790, 790, 790, 790, 790, 790, 797, 797, 797, 797, 797, 797, 820, 820, 832, 832, 832, 832, 832, 832]}}, "density_of_states": {"bin_width_cm-1": 50, "percent_of_modes": [0, 1, 4, 13, 7, 8, 12, 10, 9, 7, 8, 1, 0, 5, 5, 6, 4]}, "mean_frequency_cm-1": 413, "mean_frequency_by_element_cm-1": {"Ca": 242, "Al": 396, "Ge": 306, "O": 485}, "debye_temperature_of_the_mean_frequency_K": 792, "widest_gap_cm-1": 80, "branch_groups": [{"branches": 192, "range_cm-1": [0, 595], "kinetic_energy_percent": {"O": 53, "Ca": 19, "Ge": 16, "Al": 12}}, {"branches": 48, "range_cm-1": [675, 845], "kinetic_energy_percent": {"O": 88, "Ge": 11}}], "zero_point_energy_meV_per_atom": 76.8, "vibrational_free_energy_meV_per_atom": {"50 K": 77, "100 K": 76, "200 K": 70, "298 K": 58, "600 K": -15, "1000 K": -165}, "vibrational_entropy_J_per_K_mol_atoms": {"50 K": 0.4, "100 K": 2.6, "200 K": 9.1, "298 K": 15.4, "600 K": 29.8, "1000 K": 41.8}, "isochoric_heat_capacity_J_per_K_mol_atoms": {"50 K": 1.3, "100 K": 5.7, "200 K": 13.4, "298 K": 17.9, "600 K": 22.7, "1000 K": 24.1}, "isochoric_specific_heat_at_298_K_J_per_g_K": 0.611, "mean_on_site_force_constant_N_per_m": {"Ca": 160, "Al": 275, "Ge": 582, "O": 259}, "rms_displacement_along_one_axis_at_298_K_Å": {"Ca": 0.071, "Al": 0.061, "Ge": 0.055, "O": 0.07}, "rms_displacement_along_one_axis_at_0_K_Å": {"Ca": 0.045, "Al": 0.043, "Ge": 0.033, "O": 0.052}}, "ground_state": {"method": "r²SCAN", "program": "dft", "energy_above_hull_meV_per_atom": 0, "magnetic_order": "none"}, "notes_on_the_results": {"notes": ["The optical frequencies at Γ are without the shift of the longitudinal modes, which takes none above the highest.", "The zone's boundary is listed only where a wave doubles the cell. The softest mode there has 36% of its kinetic energy on Ge, 29% on O and 25% on Ca. Ca moves furthest."]}, "run_times": {"this_property": ["r²SCAN single point (80 atoms, 16 k-points): 35 s on 4 vCPUs (AMD EPYC).", "r²SCAN single point, 18 runs: from 25 s (80 atoms, 16 k-points) to 2.1 min (160 atoms, 2×2×2 k-mesh) on 16 vCPUs, summing to 16 min.", "r²SCAN DFPT permittivity and Born charges with their ground state (80 atoms, 3×3×3 k-mesh, further k-points of its own for the field's response): 46 s on 16 vCPUs (AMD EPYC).", "phonopy, phonon spectrum and thermal properties from given force constants (80 atoms): 14 s on 4 vCPUs (AMD EPYC).", "phonopy, phonon density of states from given force constants (80 atoms): 4 s on 4 vCPUs (AMD EPYC).", "phonopy, phonon dispersion from given force constants (80 atoms): 4 s on 4 vCPUs (AMD EPYC).", "Together these used 4.6 vCPU-hours."]}}